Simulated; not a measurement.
{"material": "amorphous B₂O₃ on SiGe₃", "family": "amorphous insulators on silicon, germanium and other cubic channels", "design": {"channel": "SiGe3", "host": "B", "guest": null, "share": 0.3, "nitrogen": 0}, "what": "one periodic stack of amorphous B₂O₃ and SiGe₃(001), with two interfaces", "formula": "B62Ge64O109Si24", "method": "A stack is periodic, with two abrupt interfaces on SiGe₃(001), and has no native oxide, interlayer, hydrogen or fixed charge. The insulator has just enough extra anions to take the electrons of the faces' cut bonds. The channel is an unstrained, ordered cell of eight atoms, and not a random alloy. The insulator was melted and quenched between the faces by the learned potential PET-MAD, with every mass set to 25 u, under restraints that keep the channel whole, its back bonds free of anions, the anions apart and the film unpolarised. Then r²SCAN relaxed it for up to about eight steps at one k-point, with the channel's inner planes held, and lined up the two sides by the potentials at their atoms. The insulator's edges are medians over 6 cells of the glass alone, which PET-MAD quenched and r²SCAN relaxed. They are from PBE0 with 1/ε∞ of exact exchange, in one snapshot of PET-MAD's zero-point and 300 K vibrations. The channel's edges are HSE06's at r²SCAN's lattice, with the valence edge raised as spin–orbit coupling raises r²SCAN's. The code is our DFT code, but for the channel's lattice and spin–orbit shift and the glass's ε∞, which are VASP's.", "check_against_measurements": {"summary": "This method failed its check, against internal photoemission from one group on 12 channels and photoemission from seven groups on silicon. Between channels, a change in the insulator's conduction edge over the channel's valence edge was 0.68 eV off (root mean square), where 0.5 was allowed and predicting no change gives 0.70. A change of insulator was 0.69 eV off for electrons, against 0.64, and 0.87 for holes, against 0.92. Without silica, both were about twice as far off as predicting no change. Against internal photoemission, the conduction edges of insulators other than silica lay 0.5 eV too low on silicon, on average, and 0.5 eV too high on germanium. Barriers for holes were 0.7 eV too high on average, and Al₂O₃'s and HfO₂'s on silicon 0.9 to 2.3 eV too high. Nine of the alloy channels weren't compared, SiGe among them. The channel's gap, which the barrier for electrons subtracts, is unchecked, as are the density, the permittivity and the bonds.", "properties": {}}, "caveats": ["The potential feels no long-range field, and it sets where the ions near the interface end up, and so the interface's dipole. Melting eight pairs again in r²SCAN moved their mean barriers by up to 0.7 eV, and the standard errors leave that out.", "A stack has a gap if r²SCAN gives it over 0.3 eV at its one k-point. The others are averaged in, and the mean is unsound if they are the majority.", "By our own rule, a cell is partly crystallised if its cations' strongest Bragg peak is over half a perfect crystal's. Glassy ones have 0.15 to 0.4 of it, and some lie between.", "The hybrid's gaps of these glasses can miss those of real films by about 2 eV either way. Silica's is 9.9 eV against a measured 8.9 (Afanas'ev and Stesmans, 2000)."], "this_stack": {"electron_barrier_ev": 4.783, "hole_barrier_ev": 4.783, "r2scan_gap_at_one_k_point_ev": 0.362}, "mean_of_all_stacks": {"electron_barrier_ev": 4.46, "hole_barrier_ev": 5.106, "percent_with_a_gap": 80.0}, "partly_crystallised": false, "strongest_bragg_peak_of_the_cations": 0.138, "mean_atom_of_the_channel_faces": {"bonds_to_insulator_anions": 1.938, "bonds_to_insulator_cations": 0.0, "bonds_along_the_face": 0.0, "share_with_under_four_bonds": 0.062}, "largest_force_left_ev_angstrom": 0.165, "quench_ps": 13.8, "structure_from_learned_potential": {"lattice_angstrom": [[11.229, 0.0, 0.0], [0.0, 11.229, 0.0], [0.0, 0.0, 35.469]], "sites_fractional": [["Ge", 0.9826, 0.9739, 0.3951], ["Ge", 0.2719, 0.2694, 0.3913], ["Ge", 0.0363, 0.514, 0.393], ["Ge", 0.2324, 0.7326, 0.3951], ["Ge", 0.525, 0.0146, 0.3896], ["Ge", 0.7206, 0.2283, 0.3929], ["Ge", 0.49, 0.477, 0.3961], ["Ge", 0.7657, 0.7672, 0.398], ["Ge", 0.3785, 0.1235, 0.3535], ["Ge", 0.3784, 0.6254, 0.3569], ["Ge", 0.8744, 0.1224, 0.3571], ["Ge", 0.8762, 0.6228, 0.3584], ["Si", 0.1378, 0.3809, 0.3513], ["Si", 0.1252, 0.8726, 0.3554], ["Si", 0.6241, 0.3731, 0.3533], ["Si", 0.6415, 0.8777, 0.3535], ["Si", 0.2483, 0.9981, 0.3176], ["Si", 0.257, 0.5043, 0.315], ["Si", 0.7542, 0.0038, 0.3155], ["Si", 0.7515, 0.5, 0.3182], ["Ge", 0.0021, 0.2525, 0.3179], ["Ge", 0.0003, 0.7478, 0.3171], ["Ge", 0.4998, 0.2516, 0.3149], ["Ge", 0.5058, 0.7541, 0.3181], ["Ge", 0.1264, 0.1236, 0.277], ["Ge", 0.3736, 0.3764, 0.277], ["Ge", 0.1264, 0.6236, 0.277], ["Ge", 0.3736, 0.8764, 0.277], ["Ge", 0.6264, 0.1236, 0.277], ["Ge", 0.8736, 0.3764, 0.277], ["Ge", 0.6264, 0.6236, 0.277], ["Ge", 0.8736, 0.8764, 0.277], ["Ge", 0.0014, 0.9986, 0.2366], ["Ge", 0.2486, 0.2514, 0.2366], ["Ge", 0.0014, 0.4986, 0.2366], ["Ge", 0.2486, 0.7514, 0.2366], ["Ge", 0.5014, 0.9986, 0.2366], ["Ge", 0.7486, 0.2514, 0.2366], ["Ge", 0.5014, 0.4986, 0.2366], ["Ge", 0.7486, 0.7514, 0.2366], ["Ge", 0.3736, 0.1236, 0.197], ["Ge", 0.3736, 0.6236, 0.197], ["Ge", 0.8736, 0.1236, 0.197], ["Ge", 0.8736, 0.6236, 0.197], ["Si", 0.1264, 0.3764, 0.197], ["Si", 0.1264, 0.8764, 0.197], ["Si", 0.6264, 0.3764, 0.197], ["Si", 0.6264, 0.8764, 0.197], ["Si", 0.2486, 0.9986, 0.1583], ["Si", 0.2486, 0.4986, 0.1583], ["Si", 0.7486, 0.9986, 0.1583], ["Si", 0.7486, 0.4986, 0.1583], ["Ge", 0.0014, 0.2514, 0.1583], ["Ge", 0.0014, 0.7514, 0.1583], ["Ge", 0.5014, 0.2514, 0.1583], ["Ge", 0.5014, 0.7514, 0.1583], ["Ge", 0.1264, 0.1236, 0.1187], ["Ge", 0.3736, 0.3764, 0.1187], ["Ge", 0.1264, 0.6236, 0.1187], ["Ge", 0.3736, 0.8764, 0.1187], ["Ge", 0.6264, 0.1236, 0.1187], ["Ge", 0.8736, 0.3764, 0.1187], ["Ge", 0.6264, 0.6236, 0.1187], ["Ge", 0.8736, 0.8764, 0.1187], ["Ge", 0.0028, 0.9933, 0.079], ["Ge", 0.2512, 0.2536, 0.0777], ["Ge", 0.0014, 0.4968, 0.0787], ["Ge", 0.2514, 0.7523, 0.0765], ["Ge", 0.4968, 0.9992, 0.0766], ["Ge", 0.7513, 0.2512, 0.0791], ["Ge", 0.4993, 0.4984, 0.0774], ["Ge", 0.7504, 0.7515, 0.078], ["Ge", 0.3704, 0.1285, 0.036], ["Ge", 0.3685, 0.6186, 0.0363], ["Ge", 0.8734, 0.1166, 0.0427], ["Ge", 0.8702, 0.6169, 0.0393], ["Si", 0.1304, 0.3825, 0.0394], ["Si", 0.1298, 0.8828, 0.0369], ["Si", 0.6318, 0.3782, 0.0402], ["Si", 0.6262, 0.8737, 0.0389], ["Si", 0.2187, 0.0331, 0.998], ["Si", 0.2273, 0.5145, 0.9961], ["Si", 0.733, 0.0174, 0.0039], ["Si", 0.7289, 0.5142, 0.0], ["Ge", 0.0127, 0.2342, 0.0073], ["Ge", 0.0211, 0.7248, 0.0024], ["Ge", 0.5298, 0.2365, 0.0009], ["Ge", 0.5192, 0.7297, 0.9988], ["O", 0.2766, 0.9724, 0.9607], ["O", 0.6208, 0.1205, 0.4124], ["B", 0.492, 0.2172, 0.6521], ["B", 0.0583, 0.833, 0.7609], ["O", 0.21, 0.2946, 0.6635], ["O", 0.8716, 0.3022, 0.8355], ["B", 0.4287, 0.425, 0.8025], ["O", 0.8121, 0.6755, 0.5366], ["O", 0.9088, 0.2907, 0.9754], ["B", 0.0863, 0.5554, 0.8421], ["O", 0.1313, 0.6243, 0.4126], ["O", 0.1295, 0.6215, 0.9865], ["O", 0.6313, 0.1127, 0.9939], ["O", 0.4228, 0.5117, 0.7755], ["O", 0.2295, 0.053, 0.7565], ["O", 0.7487, 0.5652, 0.5899], ["O", 0.7694, 0.9129, 0.9044], ["B", 0.0723, 0.0739, 0.5309], ["O", 0.2989, 0.7793, 0.4377], ["O", 0.8106, 0.1071, 0.7191], ["B", 0.5978, 0.8983, 0.7563], ["B", 0.3239, 0.8177, 0.5502], ["B", 0.4029, 0.1819, 0.5112], ["O", 0.7954, 0.0181, 0.7786], ["O", 0.5337, 0.2826, 0.9532], ["B", 0.4551, 0.0547, 0.6052], ["O", 0.4062, 0.7174, 0.7963], ["O", 0.0222, 0.405, 0.4283], ["O", 0.0776, 0.9654, 0.8335], ["O", 0.9428, 0.3988, 0.9196], ["O", 0.6902, 0.8301, 0.5995], ["O", 0.0038, 0.8477, 0.5644], ["B", 0.1566, 0.9946, 0.7328], ["O", 0.0208, 0.2227, 0.4623], ["B", 0.9364, 0.4971, 0.8923], ["B", 0.7549, 0.0302, 0.7419], ["B", 0.8849, 0.3848, 0.9515], ["O", 0.3834, 0.0622, 0.5077], ["O", 0.9388, 0.8039, 0.5013], ["O", 0.9843, 0.9991, 0.5197], ["B", 0.8415, 0.6778, 0.9226], ["B", 0.2083, 0.8106, 0.6127], ["O", 0.3549, 0.0942, 0.5879], ["O", 0.3402, 0.98, 0.8972], ["O", 0.1738, 0.2414, 0.7804], ["B", 0.8515, 0.178, 0.6911], ["O", 0.0834, 0.3625, 0.734], ["B", 0.8711, 0.4911, 0.484], ["B", 0.5979, 0.8863, 0.5977], ["O", 0.4184, 0.7571, 0.5361], ["O", 0.7787, 0.9341, 0.8394], ["O", 0.5852, 0.3725, 0.4503], ["B", 0.0992, 0.1578, 0.441], ["O", 0.6546, 0.8657, 0.7893], ["B", 0.3238, 0.2077, 0.5759], ["O", 0.8752, 0.3858, 0.7445], ["B", 0.8878, 0.6957, 0.5073], ["O", 0.8085, 0.4711, 0.8021], ["O", 0.2439, 0.8875, 0.6401], ["O", 0.322, 0.6492, 0.7384], ["O", 0.2071, 0.2075, 0.4318], ["O", 0.8018, 0.9642, 0.9678], ["O", 0.048, 0.4934, 0.8716], ["B", 0.3992, 0.8478, 0.4435], ["O", 0.804, 0.1711, 0.656], ["O", 0.2253, 0.7721, 0.695], ["O", 0.5817, 0.4424, 0.5974], ["O", 0.6313, 0.6162, 0.9921], ["B", 0.8768, 0.4759, 0.7705], ["O", 0.6795, 0.6917, 0.4281], ["O", 0.3622, 0.2464, 0.5415], ["B", 0.1214, 0.9096, 0.8658], ["O", 0.0997, 0.7564, 0.6152], ["O", 0.5115, 0.108, 0.8108], ["O", 0.506, 0.4238, 0.5108], ["O", 0.9429, 0.3948, 0.4902], ["B", 0.1778, 0.2975, 0.7459], ["O", 0.2811, 0.2845, 0.7256], ["B", 0.8595, 0.208, 0.8585], ["B", 0.0066, 0.1832, 0.592], ["O", 0.0696, 0.0445, 0.43], ["B", 0.8118, 0.8845, 0.9388], ["B", 0.9964, 0.3417, 0.4601], ["O", 0.2953, 0.4365, 0.9677], ["O", 0.4006, 0.7827, 0.8994], ["O", 0.9449, 0.2527, 0.6983], ["O", 0.376, 0.375, 0.4094], ["B", 0.645, 0.2106, 0.8728], ["B", 0.2324, 0.1357, 0.7849], ["B", 0.827, 0.6413, 0.5732], ["B", 0.4193, 0.666, 0.8882], ["O", 0.0655, 0.237, 0.6212], ["O", 0.1762, 0.081, 0.51], ["O", 0.4015, 0.9241, 0.8124], ["B", 0.9755, 0.6624, 0.7888], ["O", 0.9322, 0.6109, 0.9132], ["B", 0.4058, 0.0471, 0.8122], ["O", 0.165, 0.7694, 0.7601], ["B", 0.6406, 0.528, 0.5774], ["O", 0.4727, 0.314, 0.7932], ["O", 0.6534, 0.7837, 0.8654], ["O", 0.5882, 0.5797, 0.5469], ["B", 0.3825, 0.6256, 0.7709], ["B", 0.4989, 0.195, 0.9288], ["O", 0.9276, 0.6673, 0.5931], ["B", 0.9728, 0.8819, 0.5288], ["B", 0.7447, 0.9367, 0.8023], ["B", 0.8091, 0.2166, 0.6205], ["O", 0.6554, 0.967, 0.7303], ["O", 0.7786, 0.3168, 0.4309], ["O", 0.2006, 0.5355, 0.8287], ["O", 0.261, 0.9015, 0.5302], ["B", 0.316, 0.8619, 0.8887], ["O", 0.5599, 0.316, 0.6488], ["O", 0.5337, 0.6257, 0.8892], ["O", 0.2849, 0.783, 0.5844], ["O", 0.7606, 0.188, 0.8812], ["O", 0.0485, 0.9624, 0.8933], ["O", 0.0174, 0.6397, 0.8236], ["O", 0.7932, 0.4615, 0.9634], ["O", 0.1157, 0.1278, 0.9869], ["B", 0.2174, 0.8803, 0.6776], ["O", 0.9431, 0.5758, 0.7635], ["O", 0.6139, 0.2657, 0.8398], ["O", 0.052, 0.9428, 0.7447], ["O", 0.9158, 0.6035, 0.4838], ["O", 0.4053, 0.1253, 0.9415], ["O", 0.4877, 0.6237, 0.4904], ["O", 0.1929, 0.9838, 0.6961], ["B", 0.2368, 0.7322, 0.7312], ["B", 0.5154, 0.3467, 0.4822], ["B", 0.0103, 0.027, 0.8612], ["O", 0.8868, 0.1737, 0.5938], ["B", 0.8346, 0.4197, 0.8363], ["O", 0.7232, 0.6601, 0.9148], ["O", 0.8329, 0.4856, 0.8678], ["B", 0.6373, 0.6897, 0.8899], ["O", 0.4968, 0.9438, 0.594], ["B", 0.1812, 0.2675, 0.6274], ["B", 0.2989, 0.2666, 0.6881], ["O", 0.4682, 0.2357, 0.4835], ["O", 0.3237, 0.5999, 0.8785], ["O", 0.3038, 0.114, 0.8151], ["O", 0.3887, 0.445, 0.8381], ["O", 0.2133, 0.8335, 0.8703], ["O", 0.7522, 0.4706, 0.4767], ["O", 0.2613, 0.2814, 0.5984], ["B", 0.7078, 0.3869, 0.453], ["B", 0.5284, 0.2312, 0.8148], ["O", 0.9628, 0.7799, 0.7769], ["O", 0.4818, 0.864, 0.7532], ["O", 0.4012, 0.2114, 0.6769], ["O", 0.4256, 0.938, 0.4192], ["O", 0.4643, 0.8283, 0.4748], ["B", 0.4296, 0.8343, 0.7878], ["B", 0.2753, 0.0131, 0.5163], ["B", 0.7334, 0.8739, 0.8695], ["B", 0.5283, 0.5426, 0.5162], ["B", 0.6276, 0.3527, 0.6187], ["B", 0.3031, 0.5252, 0.8489], ["O", 0.5544, 0.172, 0.896], ["O", 0.7316, 0.3009, 0.6078], ["O", 0.5199, 0.1182, 0.6302], ["O", 0.8667, 0.7774, 0.9466], ["B", 0.9678, 0.3336, 0.7261], ["O", 0.9482, 0.1255, 0.8583], ["B", 0.3425, 0.0264, 0.9321], ["O", 0.8785, 0.8728, 0.4147], ["B", 0.4569, 0.7374, 0.5002], ["B", 0.0086, 0.7559, 0.5899], ["O", 0.0717, 0.1442, 0.562]]}, "structure_after_r2scan": {"lattice_angstrom": [[11.229, 0.0, 0.0], [0.0, 11.229, 0.0], [0.0, 0.0, 35.469]], "sites_fractional": [["Ge", 0.9732, 0.9668, 0.3937], ["Ge", 0.2597, 0.2663, 0.3911], ["Ge", 0.0274, 0.5148, 0.3892], ["Ge", 0.2253, 0.7288, 0.3949], ["Ge", 0.5181, 0.0088, 0.391], ["Ge", 0.7099, 0.2251, 0.3939], ["Ge", 0.4806, 0.4652, 0.3939], ["Ge", 0.7587, 0.7607, 0.3969], ["Ge", 0.3709, 0.1179, 0.3556], ["Ge", 0.3774, 0.6266, 0.3581], ["Ge", 0.8679, 0.1212, 0.3587], ["Ge", 0.8711, 0.6235, 0.3568], ["Si", 0.1325, 0.3783, 0.3507], ["Si", 0.1191, 0.8689, 0.3551], ["Si", 0.6212, 0.3682, 0.3528], ["Si", 0.6375, 0.8774, 0.3544], ["Si", 0.2442, 0.9948, 0.3172], ["Si", 0.2566, 0.5021, 0.3154], ["Si", 0.7505, 0.0023, 0.3157], ["Si", 0.7489, 0.4983, 0.3173], ["Ge", 0.9973, 0.2487, 0.3176], ["Ge", 0.9975, 0.7451, 0.3159], ["Ge", 0.4931, 0.246, 0.3152], ["Ge", 0.505, 0.7534, 0.3179], ["Ge", 0.1264, 0.1236, 0.277], ["Ge", 0.3736, 0.3764, 0.277], ["Ge", 0.1264, 0.6236, 0.277], ["Ge", 0.3736, 0.8764, 0.277], ["Ge", 0.6264, 0.1236, 0.277], ["Ge", 0.8736, 0.3764, 0.277], ["Ge", 0.6264, 0.6236, 0.277], ["Ge", 0.8736, 0.8764, 0.277], ["Ge", 0.0014, 0.9986, 0.2366], ["Ge", 0.2486, 0.2514, 0.2366], ["Ge", 0.0014, 0.4986, 0.2366], ["Ge", 0.2486, 0.7514, 0.2366], ["Ge", 0.5014, 0.9986, 0.2366], ["Ge", 0.7486, 0.2514, 0.2366], ["Ge", 0.5014, 0.4986, 0.2366], ["Ge", 0.7486, 0.7514, 0.2366], ["Ge", 0.3736, 0.1236, 0.197], ["Ge", 0.3736, 0.6236, 0.197], ["Ge", 0.8736, 0.1236, 0.197], ["Ge", 0.8736, 0.6236, 0.197], ["Si", 0.1264, 0.3764, 0.197], ["Si", 0.1264, 0.8764, 0.197], ["Si", 0.6264, 0.3764, 0.197], ["Si", 0.6264, 0.8764, 0.197], ["Si", 0.2486, 0.9986, 0.1583], ["Si", 0.2486, 0.4986, 0.1583], ["Si", 0.7486, 0.9986, 0.1583], ["Si", 0.7486, 0.4986, 0.1583], ["Ge", 0.0014, 0.2514, 0.1583], ["Ge", 0.0014, 0.7514, 0.1583], ["Ge", 0.5014, 0.2514, 0.1583], ["Ge", 0.5014, 0.7514, 0.1583], ["Ge", 0.1264, 0.1236, 0.1187], ["Ge", 0.3736, 0.3764, 0.1187], ["Ge", 0.1264, 0.6236, 0.1187], ["Ge", 0.3736, 0.8764, 0.1187], ["Ge", 0.6264, 0.1236, 0.1187], ["Ge", 0.8736, 0.3764, 0.1187], ["Ge", 0.6264, 0.6236, 0.1187], ["Ge", 0.8736, 0.8764, 0.1187], ["Ge", 0.0044, 0.992, 0.0788], ["Ge", 0.2502, 0.2558, 0.0772], ["Ge", 0.0007, 0.4975, 0.0787], ["Ge", 0.2495, 0.7535, 0.0764], ["Ge", 0.4951, 0.0012, 0.0773], ["Ge", 0.7524, 0.2505, 0.0802], ["Ge", 0.5, 0.4983, 0.0777], ["Ge", 0.7518, 0.7499, 0.0789], ["Ge", 0.3708, 0.129, 0.0355], ["Ge", 0.356, 0.6097, 0.0362], ["Ge", 0.8733, 0.1168, 0.0432], ["Ge", 0.87, 0.6184, 0.039], ["Si", 0.1266, 0.3839, 0.0381], ["Si", 0.1299, 0.8839, 0.0345], ["Si", 0.634, 0.3763, 0.0411], ["Si", 0.6299, 0.8792, 0.0405], ["Si", 0.2192, 0.0381, 0.9964], ["Si", 0.2125, 0.513, 0.9921], ["Si", 0.7361, 0.0183, 0.0039], ["Si", 0.7287, 0.5135, 0.0014], ["Ge", 0.0088, 0.2352, 0.0071], ["Ge", 0.0134, 0.7298, 0.0009], ["Ge", 0.5359, 0.2332, 0.0028], ["Ge", 0.5278, 0.7138, 0.0127], ["O", 0.2833, 0.9905, 0.9579], ["O", 0.6079, 0.1208, 0.4135], ["B", 0.4559, 0.1969, 0.6475], ["B", 0.0657, 0.8019, 0.7614], ["O", 0.1818, 0.2802, 0.6592], ["O", 0.8769, 0.2953, 0.8466], ["B", 0.4665, 0.4614, 0.7987], ["O", 0.8057, 0.6354, 0.5523], ["O", 0.8976, 0.2871, 0.9759], ["B", 0.1251, 0.536, 0.8519], ["O", 0.1228, 0.6202, 0.4115], ["O", 0.1203, 0.6259, 0.9846], ["O", 0.6333, 0.1085, 0.9902], ["O", 0.4515, 0.5438, 0.7706], ["O", 0.1932, 0.0315, 0.763], ["O", 0.6962, 0.6017, 0.6073], ["O", 0.8259, 0.9068, 0.9063], ["B", 0.0226, 0.0657, 0.5271], ["O", 0.2935, 0.7728, 0.4375], ["O", 0.8602, 0.1374, 0.7231], ["B", 0.6326, 0.9409, 0.7594], ["B", 0.2684, 0.8389, 0.543], ["B", 0.3502, 0.2133, 0.5021], ["O", 0.8409, 0.0437, 0.782], ["O", 0.5372, 0.3005, 0.9574], ["B", 0.4231, 0.0621, 0.5923], ["O", 0.4334, 0.7498, 0.7912], ["O", 0.9686, 0.4265, 0.4255], ["O", 0.0808, 0.035, 0.8469], ["O", 0.9312, 0.3906, 0.9192], ["O", 0.6681, 0.8556, 0.5765], ["O", 0.9531, 0.8658, 0.5698], ["B", 0.1321, 0.9821, 0.7343], ["O", 0.9769, 0.2196, 0.4441], ["B", 0.9518, 0.4912, 0.8938], ["B", 0.7987, 0.0627, 0.7458], ["B", 0.8755, 0.3808, 0.9518], ["O", 0.3262, 0.0975, 0.4941], ["O", 0.8863, 0.7846, 0.5108], ["O", 0.9388, 0.9854, 0.516], ["B", 0.8689, 0.6761, 0.9261], ["B", 0.1669, 0.8512, 0.6116], ["O", 0.3234, 0.1067, 0.5764], ["O", 0.3579, 0.0165, 0.8959], ["O", 0.1416, 0.2322, 0.7751], ["B", 0.85, 0.1999, 0.6898], ["O", 0.0683, 0.3615, 0.7277], ["B", 0.8567, 0.4751, 0.4885], ["B", 0.5717, 0.9052, 0.5778], ["O", 0.3454, 0.7476, 0.5352], ["O", 0.8207, 0.9545, 0.8424], ["O", 0.5582, 0.4082, 0.4492], ["B", 0.0782, 0.1601, 0.4345], ["O", 0.6827, 0.9095, 0.7936], ["B", 0.279, 0.2189, 0.5679], ["O", 0.8705, 0.4289, 0.7392], ["B", 0.8639, 0.6695, 0.5207], ["O", 0.8113, 0.4351, 0.8023], ["O", 0.2222, 0.9181, 0.6385], ["O", 0.3576, 0.684, 0.7324], ["O", 0.1845, 0.2219, 0.4325], ["O", 0.8144, 0.9555, 0.9709], ["O", 0.0693, 0.4736, 0.8782], ["B", 0.391, 0.8426, 0.4462], ["O", 0.7901, 0.1589, 0.659], ["O", 0.2386, 0.7994, 0.6927], ["O", 0.5559, 0.446, 0.6074], ["O", 0.6294, 0.6152, 0.9907], ["B", 0.8866, 0.4732, 0.7749], ["O", 0.6684, 0.6786, 0.4246], ["O", 0.3083, 0.2687, 0.534], ["B", 0.1355, 0.9567, 0.8723], ["O", 0.0621, 0.7951, 0.621], ["O", 0.5157, 0.1396, 0.8078], ["O", 0.5086, 0.4242, 0.5151], ["O", 0.9227, 0.3722, 0.4869], ["B", 0.1525, 0.2862, 0.7408], ["O", 0.255, 0.2587, 0.7209], ["B", 0.8504, 0.2232, 0.8756], ["B", 0.9665, 0.164, 0.5914], ["O", 0.0734, 0.0419, 0.425], ["B", 0.8471, 0.8818, 0.9425], ["B", 0.9583, 0.3386, 0.4516], ["O", 0.2841, 0.4492, 0.9613], ["O", 0.4272, 0.8242, 0.8891], ["O", 0.9075, 0.3059, 0.6877], ["O", 0.3568, 0.3805, 0.4076], ["B", 0.6315, 0.2472, 0.8758], ["B", 0.2125, 0.1346, 0.7822], ["B", 0.7881, 0.6589, 0.5896], ["B", 0.4468, 0.7043, 0.8844], ["O", 0.0331, 0.205, 0.6211], ["O", 0.1195, 0.0891, 0.5042], ["O", 0.4086, 0.9553, 0.8072], ["B", 0.0142, 0.645, 0.8021], ["O", 0.9529, 0.603, 0.9162], ["B", 0.4104, 0.0788, 0.8063], ["O", 0.1709, 0.741, 0.7549], ["B", 0.6059, 0.5418, 0.5899], ["O", 0.4994, 0.347, 0.7894], ["O", 0.6972, 0.7976, 0.866], ["O", 0.5592, 0.5835, 0.5569], ["B", 0.4148, 0.6584, 0.7656], ["B", 0.4845, 0.2336, 0.9299], ["O", 0.8714, 0.7161, 0.6111], ["B", 0.9208, 0.8771, 0.5329], ["B", 0.7828, 0.9672, 0.8057], ["B", 0.7803, 0.2098, 0.624], ["O", 0.694, 0.0099, 0.7343], ["O", 0.7463, 0.3189, 0.4334], ["O", 0.2373, 0.5004, 0.84], ["O", 0.2386, 0.9193, 0.516], ["B", 0.3359, 0.9015, 0.8837], ["O", 0.5219, 0.2967, 0.6512], ["O", 0.5583, 0.6612, 0.8923], ["O", 0.2156, 0.8409, 0.5771], ["O", 0.7382, 0.2211, 0.8924], ["O", 0.0707, 0.9823, 0.9051], ["O", 0.0769, 0.6355, 0.8342], ["O", 0.791, 0.4647, 0.9637], ["O", 0.1143, 0.1319, 0.9862], ["B", 0.2066, 0.9049, 0.6767], ["O", 0.9776, 0.5499, 0.7813], ["O", 0.6248, 0.2858, 0.8395], ["O", 0.0416, 0.9039, 0.742], ["O", 0.9051, 0.5807, 0.4979], ["O", 0.3902, 0.1641, 0.942], ["O", 0.4653, 0.6215, 0.4988], ["O", 0.1677, 0.9998, 0.6975], ["B", 0.2542, 0.7437, 0.7267], ["B", 0.4904, 0.3711, 0.4814], ["B", 0.0153, 0.0641, 0.8799], ["O", 0.8462, 0.1673, 0.5941], ["B", 0.8473, 0.412, 0.8388], ["O", 0.7501, 0.6765, 0.9183], ["O", 0.8609, 0.4997, 0.8643], ["B", 0.6686, 0.7106, 0.8919], ["O", 0.4671, 0.9566, 0.5767], ["B", 0.1445, 0.2517, 0.6239], ["B", 0.2671, 0.2405, 0.6832], ["O", 0.4224, 0.2733, 0.4771], ["O", 0.3541, 0.6329, 0.8756], ["O", 0.3072, 0.1433, 0.806], ["O", 0.4454, 0.4903, 0.8354], ["O", 0.2273, 0.8792, 0.868], ["O", 0.7365, 0.4709, 0.4795], ["O", 0.2119, 0.2794, 0.5928], ["B", 0.6845, 0.4001, 0.4536], ["B", 0.5421, 0.2599, 0.8124], ["O", 0.99, 0.7577, 0.7874], ["O", 0.5199, 0.9027, 0.7529], ["O", 0.3617, 0.1751, 0.6701], ["O", 0.4276, 0.9322, 0.4232], ["O", 0.4443, 0.8216, 0.4799], ["B", 0.4539, 0.8686, 0.7843], ["B", 0.2279, 0.0347, 0.5055], ["B", 0.78, 0.8845, 0.8709], ["B", 0.5116, 0.5434, 0.5242], ["B", 0.5972, 0.3479, 0.6254], ["B", 0.3452, 0.5402, 0.8506], ["O", 0.5251, 0.2302, 0.8941], ["O", 0.7044, 0.3007, 0.6156], ["O", 0.4872, 0.1146, 0.6199], ["O", 0.9054, 0.7731, 0.9521], ["B", 0.9502, 0.3654, 0.7189], ["O", 0.9301, 0.1402, 0.8888], ["B", 0.3442, 0.0579, 0.9311], ["O", 0.8722, 0.8654, 0.4149], ["B", 0.4172, 0.7317, 0.5045], ["B", 0.9604, 0.79, 0.5999], ["O", 0.025, 0.1261, 0.5602]]}, "definitions": "The barrier for holes is the channel's valence edge less the insulator's, and that for electrons is the insulator's conduction edge less the channel's. By our own rule, the glass's valence edge passes over one filled level for every 20 anions, which in oxides usually puts it 0.2 to 0.7 eV under the highest, and with nitrogen can put it further. Its conduction edge passes over up to as many empty levels that are spread over fewer than ten atoms.", "run_times": ["r²SCAN and HSE06 on the channel's crystal in our DFT code (8 atoms): 227 s on 16 vCPUs (AMD EPYC).", "melt, quench and vibrations of the glass with PET-MAD, 6 runs (130 atoms): 1,594 to 1,760 s each on 4 vCPUs (Intel Xeon).", "r²SCAN relaxation of the glass in our DFT code, 6 runs (130 atoms): 505 to 1,236 s each on 16 vCPUs (AMD EPYC, Intel Xeon).", "levels of the glass in our DFT code, once with HSE06 and twice with dielectric-dependent PBE0, 6 runs (130 atoms): 222 to 370 s each on 16 vCPUs (AMD EPYC, Intel Xeon).", "melt and quench of the insulator on the channel with PET-MAD, 10 runs (259 atoms): 633 to 2,211 s each on 16 vCPUs (AMD EPYC, Intel Xeon).", "r²SCAN relaxation of the stack in our DFT code, 10 runs (259 atoms): 213 to 489 s each on 16 vCPUs (AMD EPYC, Intel Xeon)."]}